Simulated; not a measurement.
{"material": "amorphous SiO₂/largely crystalline HfO₂ with an oxide layer of 75% Te and 25% La", "family": "dipole layers between amorphous silica and largely crystalline hafnia", "design": {"dopant": "Te", "codopant": "La", "share": 25}, "added_cations_1e14_per_cm2": {"La": 1.81, "Te": 5.44}, "method": "Learned potentials made this structure. NEP89 quenched the two films, and PET-MAD relaxed them, and then, with every mass set to 25 u, melted the middle of the stack at 5000 K, held it at 3200 K for 4.5 ps, cooled it to 1400 K in 9 ps and then to 100 K, and relaxed it. r²SCAN at 500 eV (PAW, Γ point, dipole correction) then relaxed it for up to 12 steps, towards 0.12 eV/Å. Atoms tagged 0 stayed where the potentials put them, and those tagged 2 moved as one body. The undoped stacks' and crystalline oxides' values were calculated beforehand in the DFT code, with the same PAW files. A threshold shift is the vacuum step of a blank, which is the same stack with a layer of HfO₂, less this stack's.", "check_against_measurements": "This method missed its check: for six elements, differences between mean shifts were 0.32 V off, where 0.25 was allowed and predicting no change gives 0.44. That supports a large change's direction, and not its size. The other quantities are unchecked. No measured shift was compared for Te.", "limits": "There is no silicon channel, gate metal or fixed charge, and the layer was put at the interface by hand. The potentials have no explicit long-range electrostatics. PET-MAD's energies favour large dipoles more than r²SCAN's do, so it probably exaggerates differences between layers. The slab's free faces can set its gap. The melt's height is fixed by an assumed volume for each oxide, which the added thickness mostly repeats.", "note": "This is one small glass. Its step scatters from glass to glass by 0.6 to 1.2 V, depending on the layer, so only the mean of many is a prediction. A state's shares are as the DFT code divides it among the atoms, and another division would give other shares.", "zero_of_the_shifts": "The blank only adds HfO₂ to HfO₂, which should shift nothing, yet its vacuum step lies 0.26 ± 0.05 V from that of the stack with no layer, for an unknown cause. So the zero of these shifts is unsure by about that much, and those from the blank were mostly more negative than the measured ones.", "threshold_shift_of_all_cells_V": {"mean": -0.716, "standard_error": 0.081, "cells": 128, "mean_from_the_stack_with_no_layer": -0.451}, "r2SCAN": {"vacuum_step_hafnia_less_silica_eV": -1.354, "slab_gap_eV": 3.758, "highest_filled_state_shares": {"O": 0.82, "Si": 0.0, "Hf": 0.03, "Te": 0.15, "La": 0.0}, "lowest_empty_state_shares": {"O": 0.41, "Si": 0.0, "Hf": 0.59, "Te": 0.0, "La": 0.0}, "threshold_shift_V": -0.239, "largest_force_left_eV_per_angstrom": 0.08, "dopants": {"La": {"effective_coordination_number": 6.49, "oxygen_bond_angstrom": 2.487, "share_of_its_oxygens_on_Si": 0.0, "share_of_its_oxygens_on_Hf": 0.69}, "Te": {"effective_coordination_number": 3.33, "oxygen_bond_angstrom": 1.93, "share_of_its_oxygens_on_Si": 0.11, "share_of_its_oxygens_on_Hf": 0.5}}, "Si_O_Si_bridges": 47, "oxygens_on_one_Si": 2, "O_O_bonds": 0}, "structure_from_the_learned_potentials": {"cell_angstrom": [10.5, 10.5, 30.0], "elements": "O O O Si O O Si O O Si Si Si O O Si Si O Si O Si O Si Si Si O O Si O Si O O O Si Si O O Si O O Si O O Si O O O O O O O O O O Si O Si Si O O Si O O O O O O O O Si O O O O O O O Hf Hf Hf Hf Hf Hf O Hf O Hf O O O O Hf O Hf O O O Hf O O Hf O O O O O O Hf Hf O O O O Hf Hf O O O O O O O O O O Hf O O O O O Hf Hf Hf Hf O Hf O Hf O O O O O Hf O Te O O La Te O O O O O O O O Te O Te O Te O Te La O", "tags": "10010000100000111011110111110010001010000100001011110011000110000111010121122221211111121222112222112211111121212121211121222121221122221212122111111111111111111111111", "positions_angstrom": [[1.52, 10.182, 12.659], [1.394, 6.51, 7.47], [8.62, 4.161, 5.213], [0.411, 6.545, 11.058], [8.257, 10.079, 8.753], [5.277, 7.773, 5.685], [3.845, 8.242, 6.253], [9.301, 0.424, 6.651], [5.072, 8.358, 10.186], [4.896, 7.31, 8.963], [1.675, 0.043, 8.838], [8.517, 4.153, 8.341], [9.757, 8.275, 7.384], [2.667, 0.768, 7.802], [8.391, 9.924, 10.42], [7.016, 2.203, 11.082], [5.679, 2.356, 12.019], [6.628, 7.547, 6.539], [4.245, 5.97, 9.65], [2.768, 0.203, 11.819], [4.044, 2.257, 9.958], [7.369, 7.514, 12.262], [4.367, 3.67, 6.256], [4.653, 8.305, 11.763], [9.897, 9.987, 11.075], [9.827, 5.474, 11.671], [8.346, 4.893, 11.267], [0.472, 7.796, 12.101], [2.022, 5.938, 6.088], [6.277, 7.185, 8.105], [7.876, 8.489, 11.036], [3.202, 4.806, 6.121], [3.911, 0.792, 6.791], [8.727, 9.536, 7.302], [6.542, 2.559, 9.562], [3.847, 7.892, 7.857], [0.125, 9.373, 12.422], [3.892, 2.138, 5.833], [4.679, 3.568, 7.845], [0.535, 7.675, 8.191], [0.061, 2.708, 6.382], [8.068, 3.325, 11.606], [7.195, 4.681, 5.883], [7.486, 8.92, 6.471], [1.434, 8.998, 8.435], [0.747, 5.16, 5.371], [9.952, 9.663, 13.862], [3.81, 9.864, 6.01], [10.488, 7.104, 9.608], [7.574, 0.685, 11.072], [5.94, 8.117, 12.7], [3.13, 1.723, 12.282], [7.202, 4.192, 7.421], [10.064, 4.243, 6.032], [6.123, 7.699, 20.839], [3.413, 5.719, 11.042], [5.148, 2.332, 8.774], [7.341, 6.294, 5.822], [0.371, 0.977, 8.637], [4.167, 2.704, 11.51], [2.337, 0.091, 10.284], [2.702, 7.331, 5.498], [9.688, 4.899, 7.484], [8.979, 2.593, 8.458], [5.714, 4.137, 5.405], [1.803, 5.734, 10.883], [3.834, 4.282, 11.681], [8.299, 4.973, 9.666], [9.943, 1.676, 7.506], [3.721, 6.995, 11.999], [5.21, 1.019, 7.787], [4.007, 9.723, 12.151], [9.998, 0.825, 24.787], [5.022, 2.816, 19.572], [6.425, 0.253, 21.025], [1.249, 3.218, 22.771], [3.002, 4.635, 23.252], [1.249, 1.973, 24.359], [8.255, 7.217, 24.362], [6.506, 4.168, 19.287], [6.501, 4.636, 23.252], [8.488, 1.299, 20.868], [10.332, 2.113, 20.486], [7.92, 6.736, 20.783], [9.933, 10.188, 21.226], [9.86, 5.885, 17.876], [6.979, 3.849, 17.235], [8.26, 8.467, 22.78], [8.251, 7.468, 13.61], [1.251, 5.746, 22.972], [10.002, 9.881, 23.265], [1.252, 8.467, 22.779], [1.288, 0.666, 20.735], [6.56, 5.072, 21.136], [10.005, 8.514, 24.742], [3.0, 8.516, 24.735], [8.25, 1.97, 24.357], [2.999, 3.268, 24.727], [4.549, 0.307, 19.086], [3.526, 1.797, 17.845], [10.0, 3.266, 24.732], [4.75, 0.497, 22.968], [8.699, 6.357, 16.268], [2.438, 3.738, 17.931], [2.734, 7.66, 20.253], [9.762, 0.119, 16.517], [4.412, 6.619, 20.443], [0.919, 3.718, 19.654], [4.752, 5.75, 22.964], [8.177, 5.605, 19.14], [6.498, 3.267, 24.723], [7.765, 2.658, 19.688], [2.998, 9.884, 23.261], [6.216, 9.35, 19.325], [3.005, 6.073, 24.78], [1.049, 5.705, 19.133], [8.252, 0.494, 22.973], [10.096, 3.74, 18.187], [9.899, 7.482, 20.734], [2.941, 5.21, 21.162], [3.0, 0.827, 24.783], [5.027, 5.53, 18.883], [1.248, 0.495, 22.974], [4.748, 3.223, 22.769], [6.5, 9.884, 23.26], [10.392, 4.781, 21.163], [6.502, 6.073, 24.78], [3.346, 6.458, 17.093], [8.256, 3.218, 22.771], [8.253, 5.746, 22.968], [9.756, 9.031, 19.336], [4.59, 1.326, 20.806], [4.749, 1.973, 24.353], [4.753, 7.22, 24.358], [10.001, 6.071, 24.784], [10.002, 4.633, 23.257], [8.399, 4.562, 14.199], [1.252, 7.218, 24.363], [4.236, 0.274, 16.466], [6.503, 8.515, 24.732], [7.898, 8.211, 19.303], [4.751, 8.472, 22.776], [6.498, 0.827, 24.781], [1.224, 6.534, 20.942], [5.264, 5.381, 15.604], [6.056, 3.502, 15.592], [4.777, 8.077, 18.691], [6.765, 1.542, 15.981], [2.578, 8.887, 17.721], [9.352, 6.092, 14.511], [10.493, 7.805, 18.001], [8.504, 0.22, 19.188], [7.226, 5.972, 11.738], [4.839, 8.26, 15.916], [1.527, 8.993, 15.68], [0.782, 5.484, 16.357], [1.95, 0.946, 17.17], [3.096, 10.47, 21.271], [2.544, 4.83, 16.374], [4.424, 3.005, 16.443], [5.856, 10.162, 15.779], [2.454, 2.119, 19.889], [0.671, 0.088, 15.291], [6.721, 9.756, 17.407], [5.401, 6.775, 16.998], [8.662, 1.888, 17.478], [1.095, 9.946, 19.25]]}, "structure_after_r2SCAN": {"cell_angstrom": [10.5, 10.5, 30.0], "elements": "O O O Si O O Si O O Si Si Si O O Si Si O Si O Si O Si Si Si O O Si O Si O O O Si Si O O Si O O Si O O Si O O O O O O O O O O Si O Si Si O O Si O O O O O O O O Si O O O O O O O Hf Hf Hf Hf Hf Hf O Hf O Hf O O O O Hf O Hf O O O Hf O O Hf O O O O O O Hf Hf O O O O Hf Hf O O O O O O O O O O Hf O O O O O Hf Hf Hf Hf O Hf O Hf O O O O O Hf O Te O O La Te O O O O O O O O Te O Te O Te O Te La O", "tags": "10010000100000111011110111110010001010000100001011110011000110000111010121122221211111121222112222112211111121212121211121222121221122221212122111111111111111111111111", "positions_angstrom": [[1.507, 10.21, 12.648], [1.394, 6.51, 7.47], [8.62, 4.161, 5.213], [0.408, 6.579, 11.056], [8.257, 10.079, 8.753], [5.277, 7.773, 5.685], [3.845, 8.242, 6.253], [9.301, 0.424, 6.651], [5.058, 8.374, 10.173], [4.896, 7.31, 8.963], [1.675, 0.043, 8.838], [8.517, 4.153, 8.341], [9.757, 8.275, 7.384], [2.667, 0.768, 7.802], [8.395, 9.954, 10.403], [7.018, 2.219, 11.073], [5.674, 2.368, 12.002], [6.628, 7.547, 6.539], [4.243, 5.975, 9.652], [2.762, 0.224, 11.816], [4.036, 2.273, 9.948], [7.37, 7.558, 12.214], [4.367, 3.67, 6.256], [4.656, 8.333, 11.754], [9.919, 10.02, 11.001], [9.825, 5.51, 11.651], [8.338, 4.913, 11.289], [0.452, 7.844, 12.082], [2.022, 5.938, 6.088], [6.277, 7.185, 8.105], [7.886, 8.519, 10.992], [3.202, 4.806, 6.121], [3.911, 0.792, 6.791], [8.727, 9.536, 7.302], [6.542, 2.565, 9.552], [3.847, 7.892, 7.857], [0.106, 9.427, 12.374], [3.892, 2.138, 5.833], [4.679, 3.568, 7.845], [0.535, 7.675, 8.191], [0.061, 2.708, 6.382], [8.068, 3.335, 11.597], [7.195, 4.681, 5.883], [7.486, 8.92, 6.471], [1.434, 8.998, 8.435], [0.747, 5.16, 5.371], [9.854, 9.795, 13.752], [3.81, 9.864, 6.01], [10.486, 7.107, 9.598], [7.582, 0.705, 11.07], [5.957, 8.176, 12.673], [3.125, 1.744, 12.275], [7.202, 4.192, 7.421], [10.064, 4.243, 6.032], [5.912, 7.787, 20.74], [3.417, 5.742, 11.051], [5.148, 2.332, 8.774], [7.341, 6.294, 5.822], [0.371, 0.977, 8.637], [4.164, 2.721, 11.497], [2.338, 0.099, 10.282], [2.702, 7.331, 5.498], [9.688, 4.899, 7.484], [8.979, 2.593, 8.458], [5.714, 4.137, 5.405], [1.808, 5.779, 10.905], [3.828, 4.298, 11.683], [8.301, 4.957, 9.675], [9.943, 1.676, 7.506], [3.747, 7.013, 12.007], [5.21, 1.019, 7.787], [4.0, 9.746, 12.14], [9.798, 0.896, 24.689], [4.824, 2.891, 19.473], [6.219, 0.329, 20.927], [1.049, 3.289, 22.673], [2.801, 4.706, 23.154], [1.049, 2.043, 24.26], [8.055, 7.288, 24.264], [6.306, 4.258, 19.188], [6.301, 4.707, 23.153], [8.287, 1.378, 20.768], [10.124, 2.192, 20.374], [7.716, 6.825, 20.681], [9.731, 10.271, 21.133], [9.657, 5.962, 17.779], [6.766, 3.942, 17.13], [8.06, 8.537, 22.681], [8.277, 7.543, 13.539], [1.05, 5.816, 22.873], [9.802, 9.952, 23.167], [1.052, 8.538, 22.68], [1.081, 0.746, 20.635], [6.348, 5.161, 21.036], [9.805, 8.584, 24.643], [2.8, 8.586, 24.637], [8.05, 2.041, 24.259], [2.798, 3.339, 24.629], [4.327, 0.385, 18.994], [3.331, 1.89, 17.746], [9.799, 3.337, 24.634], [4.55, 0.568, 22.87], [8.543, 6.338, 16.119], [2.246, 3.831, 17.818], [2.527, 7.725, 20.145], [9.566, 0.262, 16.354], [4.211, 6.684, 20.337], [0.711, 3.785, 19.536], [4.552, 5.82, 22.866], [7.97, 5.703, 19.038], [6.298, 3.338, 24.624], [7.544, 2.737, 19.605], [2.798, 9.954, 23.163], [5.994, 9.427, 19.229], [2.805, 6.144, 24.682], [0.836, 5.777, 19.043], [8.052, 0.564, 22.874], [9.878, 3.819, 18.079], [9.704, 7.563, 20.638], [2.748, 5.293, 21.07], [2.8, 0.898, 24.685], [4.818, 5.603, 18.783], [1.048, 0.566, 22.876], [4.548, 3.294, 22.67], [6.3, 9.955, 23.162], [10.199, 4.85, 21.068], [6.302, 6.144, 24.681], [3.156, 6.537, 16.99], [8.056, 3.289, 22.672], [8.053, 5.817, 22.87], [9.551, 9.107, 19.24], [4.383, 1.405, 20.71], [4.549, 2.044, 24.254], [4.553, 7.29, 24.26], [9.801, 6.142, 24.686], [9.802, 4.704, 23.158], [8.381, 4.665, 13.951], [1.052, 7.289, 24.265], [4.047, 0.375, 16.372], [6.303, 8.586, 24.634], [7.69, 8.313, 19.228], [4.551, 8.542, 22.678], [6.298, 0.897, 24.683], [1.022, 6.603, 20.847], [5.047, 5.458, 15.502], [5.84, 3.596, 15.5], [4.582, 8.151, 18.579], [6.527, 1.633, 15.922], [2.384, 8.989, 17.629], [9.328, 6.148, 14.415], [10.258, 7.886, 17.895], [8.325, 0.316, 19.082], [7.21, 6.022, 11.686], [4.628, 8.36, 15.816], [1.33, 9.126, 15.596], [0.623, 5.572, 16.293], [1.747, 1.041, 17.101], [2.888, 10.565, 21.18], [2.367, 4.917, 16.265], [4.215, 3.112, 16.33], [5.655, 10.259, 15.691], [2.249, 2.198, 19.784], [0.511, 0.224, 15.189], [6.512, 9.842, 17.312], [5.176, 6.87, 16.873], [8.44, 1.97, 17.392], [0.891, 10.02, 19.161]]}, "run_times": ["melt and quench of 2 cells with the learned potential PET-MAD, 64 runs (167 atoms): 2,096 to 5,328 s each on 4 vCPUs (AMD EPYC, Intel Xeon).", "r²SCAN relaxation, 128 runs (167 atoms): 142 to 1,165 s each on 16 vCPUs (AMD EPYC, Intel Xeon).", "HSE06 single point, 4 runs (167 atoms): 651 to 1,505 s each on 16 vCPUs (AMD EPYC, Intel Xeon)."]}